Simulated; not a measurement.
{"formula": "MoSi2", "space_group": "P6_222", "property": "dielectric response", "method": {"name": "r²SCAN perturbation theory, at 0 K", "program": "dft", "known_error": "In our tests against measurements, in r²SCAN, electronic permittivities over 5, in transition metals' compounds, were typically 16% too high (12 crystals), and static ones over 40 were from 6 to 130% too high, the largest worst (8, mostly measured at room temperature)."}, "notes": ["The indices and the reflectance, at normal incidence, hold well below the gap and above the vibrations, and the polarisability is by Clausius and Mossotti's relation. A single permittivity is a mean over directions, and the single index and the reflectance follow from the mean electronic permittivity. The principal indices are listed lowest first, and the birefringence is their spread.", "Tensors have x along a and y in the plane of a and b, and a Born tensor is that of the atom at its site's listed position, with a row for each direction of the field.", "The listed frequencies are harmonic, at Γ and transverse, with each degenerate set given once. Stability away from Γ wasn't calculated.", "The static permittivity is for a cell that keeps its shape, so it leaves out any part from a piezoelectric strain.", "The remaining notes are on the crystal's structure and ground state.", "A real form can lie above another if it is made at high pressure or temperature. DFT can also misrank two forms, as r²SCAN puts rutile above anatase, and hcp Co above bcc.", "In an intermetallic compound, boride, carbide or silicide of a transition metal, the gap in r²SCAN can be too wide as well as too narrow."], "caution": "Some of these results are doubtful; see the notes after them.", "values": {"static_permittivity": 52.2, "electronic_permittivity": 25.5, "ionic_permittivity": 26.6, "refractive_index": 5.05, "principal_refractive_indices": [4.867, 5.145, 5.145], "birefringence": 0.278, "reflectance_below_the_gap": 0.448, "electronic_polarisability_Å3_per_formula_unit": 8.49, "static_permittivity_tensor": [[54.8, 0, 0], [0, 54.8, 0], [0, 0, 46.9]], "electronic_permittivity_tensor": [[26.5, 0, 0], [0, 26.5, 0], [0, 0, 23.7]], "born_charges_e": [{"site": "Mo", "mean": -7.96, "tensor": [[-7.51, 0, 0], [0, -8.5, 0], [0, 0, -7.86]]}, {"site": "Si", "mean": 3.98, "tensor": [[4.14, 0, 0.7], [0, 3.86, 0], [1.12, 0, 3.93]]}], "infrared_active_frequencies_cm-1": [218, 237, 264, 283, 359, 372], "permittivity_that_each_adds": [0.77, 11.1, 4.61, 1.23, 5.79, 3.12], "other_optical_frequencies_cm-1": [199, 222, 270, 290, 290, 341, 380, 398, 398, 419], "highest_polar_longitudinal_frequency_cm-1": 463}, "measured": ["Measured on MoSi2 (I4/mmm): highest zone-centre phonon 440 cm⁻¹ (Raman scattering).", "Measured on MoSi2 (C11b, I4/mmm): refractive index 5.212 (single crystal, at 1239.8 nm, along c, ellipsometry).", "Measured on MoSi2 (C11b, I4/mmm): refractive index 3.684 (single crystal, at 400 nm, in the basal plane, ellipsometry).", "Measured on MoSi2 (I4/mmm): refractive index 4.732 (along c)."], "structure": {"cell": {"a": 4.584, "c": 6.577}, "sites": [["Mo", "3c", 0.5, 0, 0], ["Si", "6i", 0.1639, 0.3278, 0]], "relaxed_in": "r²SCAN", "starting_structure": "a calculated one from the Materials Project"}, "ground_state": {"method": "r²SCAN", "program": "dft", "energy_above_hull_meV_per_atom": 30, "magnetic_order": "none"}, "notes_on_the_results": {"notes": ["Of the 26.6 that the ions add to the mean permittivity, 11.1 comes from the vibration at 237 cm⁻¹ (kinetic energy 80% Si and 20% Mo), 5.79 from that at 359 cm⁻¹ (79% Si and 21% Mo) and 4.61 from that at 264 cm⁻¹ (76% Si and 24% Mo). The lowest vibration that adds 0.1 or more is at 218 cm⁻¹ (70% Mo and 30% Si), and adds 0.77. The polar vibrations' mean frequency, weighted by what each adds and taken over inverse squares, is 271 cm⁻¹.", "The lowest optical vibration's kinetic energy is 62% Si and 38% Mo, and the highest one's 98% Si.", "With so narrow a gap the electronic permittivity can be far off.", "The remaining notes are on the crystal's structure and ground state.", "The crystal lies 30 meV per atom above another structure of this formula, a measured one (COD 1010282) in space group I4/mmm."]}, "run_times": {"this_property": ["r²SCAN DFPT Γ-point phonons, permittivity and Born charges with their ground state (9 atoms, 384 k-points, 384-point k-mesh for the field's response in a reduced basis): 89 s on 16 vCPUs (AMD EPYC)."]}}